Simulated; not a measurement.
{"formula": "La2Pd6SiB", "space_group": "R-3m", "property": "orbital make-up of the electronic states", "method": {"name": "r²SCAN, with Löwdin's projections of the states", "program": "our DFT code", "known_error": "In our tests on 61 crystals, our DFT code and VASP agreed within 0.05 eV on a centre and 1 point on a share nine times in ten, but another choice of orbitals often changes a share by 10 to 60% of itself, and typically moves a centre by 0.1 eV, or by 0.3 for an early metal's d and 0.7 for a metal's p."}, "notes": ["Our DFT code projects the states on free atoms' orbitals, made orthogonal by Löwdin's method, and our own script averages over energy, so counts and shares are approximate.", "A shell's centre is the mean energy of the middle 80% of its filled states, over all its element's atoms, and its marks are the means around their 10% and 90% points. Its count includes its share of the bonds, so a formally empty shell has one too.", "Energies are from the Fermi level, and states are counted down to −12 eV, or −17 for La 5d, Si 3p and B 2p. A shell may have gaps between its marks, so its centre is a mean and needn't be a level. Weight in a distant band can pull a mark far out, and the centre too.", "Densities of states are of both spins, and are converged to about 5%, except beside narrow peaks and in dips. Those at the Fermi level are averaged over about 0.1 eV, so beside a steep edge they take in its tail.", "The rest of the states lies in shells that aren't named, such as most elements' outer s, or in no orbital, as between the atoms. Most metals' empty p shells aren't projected on, so their neighbours' counts and shares take in part of that weight.", "The d shell of La is wide enough to take in part of the neighbours' states, so its weight in the filled states and at the Fermi level can be too high.", "The f shell of La is empty in the free atom, so its count is mixed in from other states, and its weight in the filled states and at the Fermi level depends much on the projection."], "values": {"filled_shells": {"La 5d": {"electrons_per_atom": 1.9, "centre_eV": -2.91, "lower_mark_eV": -5.6, "upper_mark_eV": -0.4}, "La 4f": {"electrons_per_atom": 0.2, "centre_eV": -2.6, "lower_mark_eV": -4.6, "upper_mark_eV": -0.4}, "Pd 4d": {"electrons_per_atom": 9.2, "centre_eV": -3.52, "lower_mark_eV": -5.3, "upper_mark_eV": -2.1}, "Si 3p": {"electrons_per_atom": 3.0, "centre_eV": -3.19, "lower_mark_eV": -5.8, "upper_mark_eV": -0.4}, "B 2p": {"electrons_per_atom": 2.5, "centre_eV": -4.36, "lower_mark_eV": -6.4, "upper_mark_eV": -0.6}}, "states_at_the_fermi_level_per_eV_per_atom": 0.69, "mean_states_per_eV_per_atom_in_ranges_from_the_fermi_level": {"−1.5 to 0 eV": 0.36, "−0.3 to 0 eV": 0.46, "0 to 0.3 eV": 0.5, "0 to 1.5 eV": 0.45}, "shares_at_the_fermi_level_percent": {"Pd 4d": 36, "La 5d": 22, "Si 3p": 21, "B 2p": 6, "La 4f": 3, "the rest": 13}, "states_at_the_fermi_level_per_eV_per_atom_of_its_element": {"La 5d": 0.78, "La 4f": 0.09, "Pd 4d": 0.41, "Si 3p": 1.44, "B 2p": 0.42}}, "structure": {"cell": {"a": 5.791, "c": 18.681}, "sites": [["La", "6c", 0, 0, 0.2754], ["Pd", "18h", 0.1615, 0.8385, 0.1027], ["Si", "3a", 0, 0, 0], ["B", "3b", 0, 0, 0.5]], "relaxed_in": "r²SCAN", "starting_structure": "a calculated one from the Alexandria database"}, "ground_state": {"method": "r²SCAN", "program": "our DFT code", "energy_above_hull_meV_per_atom": 77, "magnetic_order": "none"}, "notes_on_the_results": {"notes": ["Within 1.5 eV of the Fermi level the density of states, per eV and atom and averaged over about 0.1 eV, is highest (0.71) at the upper end of that range. Within 1.5 eV of the Fermi level it is lowest (0.23) at +0.80 eV."]}, "run_times": {"this_property": ["Our DFT code, r²SCAN single point with density of states (10 atoms, 8×8×8 k-mesh, 14×14×14 k-mesh for the density of states): 19 s on 16 vCPUs (AMD EPYC)."]}}